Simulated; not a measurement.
{"formula": "Y3Sc2S7", "space_group": "C2/m", "property": "orbital make-up of the electronic states", "method": {"name": "r²SCAN, with Löwdin's projections of the states", "program": "our DFT code", "known_error": "In our tests on 61 crystals, our DFT code and VASP agreed within 0.05 eV on a centre and 1 point on a share nine times in ten, but another choice of orbitals often changes a share by 10 to 60% of itself, and typically moves a centre by 0.1 eV, or by 0.3 for an early metal's d and 0.7 for a metal's p."}, "notes": ["Our DFT code projects the states on free atoms' orbitals, made orthogonal by Löwdin's method, and our own script averages over energy, so counts and shares are approximate.", "A shell's centre is the mean energy of the middle 80% of its filled states, over all its element's atoms, and its marks are the means around their 10% and 90% points. Its count includes its share of the bonds, so a formally empty shell has one too.", "Energies are from the Fermi level, and states are counted down to −17 eV. A shell may have gaps between its marks, so its centre is a mean and needn't be a level. Weight in a distant band can pull a mark far out, and the centre too.", "Densities of states are of both spins, and are converged to about 5%, except beside narrow peaks and in dips. Those at the Fermi level are averaged over about 0.1 eV, so beside a steep edge they take in its tail.", "The rest of the states lies in shells that aren't named, such as most elements' outer s, or in no orbital, as between the atoms. Most metals' empty p shells aren't projected on, so their neighbours' counts and shares take in part of that weight.", "The d shells of Y and Sc are wide enough to take in part of the neighbours' states, so their weight in the filled states and at the Fermi level can be too high."], "caution": "The crystal's structure or ground state is in some doubt; see the notes after the results.", "structure": {"cell": {"a": 12.417, "b": 3.74, "c": 11.381, "beta": 105.16}, "sites": [["Y", "2a", 0, 0, 0], ["Y", "4i", 0.3037, 0, 0.2013], ["Sc", "4i", 0.1109, 0, 0.4292], ["S", "2d", 0, 0.5, 0.5], ["S", "4i", 0.0328, 0, 0.7764], ["S", "4i", 0.2638, 0, 0.6375], ["S", "4i", 0.338, 0, 0.9459]], "relaxed_in": "r²SCAN", "starting_structure": "a calculated one from the Open Quantum Materials Database"}, "values": {"filled_shells": {"Y 4d": {"electrons_per_atom": 1.8, "centre_eV": null, "lower_mark_eV": null, "upper_mark_eV": -2.5}, "Sc 3d": {"electrons_per_atom": 1.7, "centre_eV": null, "lower_mark_eV": null, "upper_mark_eV": -0.7}, "S 3p": {"electrons_per_atom": 4.8, "centre_eV": -4.39, "lower_mark_eV": -5.9, "upper_mark_eV": -3.0}}, "states_at_the_fermi_level_per_eV_per_atom": 0.12, "mean_states_per_eV_per_atom_in_ranges_from_the_fermi_level": {"−1.5 to 0 eV": 0.056, "−0.3 to 0 eV": 0.11, "0 to 0.3 eV": 0.25, "0 to 1.5 eV": 0.64}, "shares_at_the_fermi_level_percent": {"Sc 3d": 45, "Y 4d": 40, "S 3p": 9, "the rest": 6}, "states_at_the_fermi_level_per_eV_per_atom_of_its_element": {"Y 4d": 0.19, "Sc 3d": 0.32, "S 3p": 0.019}}, "ground_state": {"method": "r²SCAN", "program": "our DFT code", "energy_above_hull_meV_per_atom": 13, "magnetic_order": "none"}, "notes_on_the_results": {"notes": ["Part of Y 4d lies far down, among the s bands, which pull its lower mark down to −13.6 eV, and can pull its centre too, which comes out at −5.43 eV, so neither is given as a value.", "Part of Sc 3d lies far down, among the s bands, which pull its lower mark down to −10.4 eV, and can pull its centre too, which comes out at −4.36 eV, so neither is given as a value.", "Within 1.5 eV of the Fermi level the density of states, per eV and atom and averaged over about 0.1 eV, is highest (1.24) at the upper end of that range. Unaveraged, it is under 0.002, as in a gap or a very light band, from about −2.02 to −1.07 eV.", "The remaining notes are on the crystal's structure and ground state.", "Another structure of this formula, one built by analogy with a form of Ho₃Sc₂S₇, in space group Cm, lies 7 meV per atom below the crystal."]}, "run_times": {"this_property": ["Our DFT code, r²SCAN single point with density of states (12 atoms, 400 k-points, 1,944-point k-mesh for the density of states): 75 s on 16 vCPUs (Intel Xeon)."]}}